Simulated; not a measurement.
{"formula": "Gd3Au3Bi4", "space_group": "I-43d", "property": "effective masses", "method": {"name": "r²SCAN+rVV10 without spin–orbit coupling or phonons, as the bare bands' conductivity masses, averaged over each edge's carriers at 300 K", "program": "The DFT code and BoltzTraP2 26.3.1", "known_error": "We have no test on magnets, whose masses depend strongly on the functional."}, "notes": ["The distance to the next band is the least at one k-point, among the states within 0.1 eV of the edge.", "The masses are averaged over magnetic domains.", "Spin–orbit coupling on its heavy atoms can change the masses markedly.", "The moments are held in their order, which a real crystal may have lost at 300 K. Another order, even of nearly the same energy, can halve or double a heavy mass.", "The remaining notes are on the crystal's structure and ground state.", "The ground state's band edges weren't searched for again with spin–orbit coupling, so its gap with that may be too wide. The ground state's two gaps alone don't show whether spin–orbit coupling has inverted the bands.", "Without spin–orbit coupling, the gap in r²SCAN+rVV10 of a compound of Pb, Bi or Po can be far wider than the real one, as it is in PbTe and Bi₂Te₃.", "With spin–orbit coupling a gap in r²SCAN+rVV10 is usually too narrow, unless the bands are inverted, so it needn't be nearer the real one than the gap without.", "r²SCAN+rVV10 can choose the wrong magnetic order, or give one to a crystal that really has none."], "values": {"electron_mass_mₑ": 0.23, "electron_density_of_states_mass_mₑ": 0.41, "effective_density_of_conduction_states_at_300_K_per_cm3": 6.7e+18, "distance_to_the_next_conduction_band_of_its_spin_eV": 0.05, "hole_mass_mₑ": 1.2, "hole_density_of_states_mass_mₑ": 3.6, "effective_density_of_valence_states_at_300_K_per_cm3": 1.7e+20, "distance_to_the_next_valence_band_of_its_spin_eV": 0.01}, "structure": {"cell": {"a": 10.1}, "sites": [["Gd", "12a", 0.375, 0, 0.25], ["Au", "12b", 0.875, 0, 0.25], ["Bi", "16c", 0.0901, 0.0901, 0.0901]], "relaxed_in": "r²SCAN+rVV10", "starting_structure": "a calculated one from the Open Quantum Materials Database"}, "ground_state": {"method": "r²SCAN+rVV10", "program": "dft", "energy_above_hull_meV_per_atom": 0, "magnetic_order": "antiferromagnetic"}, "notes_on_the_results": {"notes": ["The magnetic cell is twice as large as the crystal's primitive cell. That folds the bands, so the next band can be the same one, brought from another wavevector."]}, "run_times": {"this_property": ["r²SCAN+rVV10 single point with band energies, 7 runs (40 atoms, 54 k-points, spin-polarised): from 1.9 min (bands at 20 k-points) to 26 min (bands at 320 k-points) on 16 vCPUs (AMD EPYC), summing to 1.7 h.", "BoltzTraP2, band interpolation and Boltzmann transport (40 atoms, 22 bands, 644 irreducible k-points): 18 s on 4 vCPUs (AMD EPYC).", "Together these used 28 vCPU-hours."]}}